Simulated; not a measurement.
{"material": "Yb₃Si₅ on 6H-SiC(000-1)", "family": "contacts to silicon carbide", "design": {"semiconductor": "6H-SiC", "face": "(000-1)", "contact": "Yb3Si5"}, "name": "Yb₃Si₅ on 6H-SiC(000-1)", "semiconductor": "6H-SiC", "semiconductor_face": "(000-1)", "contact": "Yb3Si5", "contact_structure": "AlB₂ type with ordered vacancies", "contact_space_group": "P-62m", "spin": "none, so any magnetic order is left out", "terminating_element": null, "segregated_element": null, "method": "Periodic cells of alternating semiconductor and contact, each with two interfaces and its own orientation of the contact, which takes the strain. The learned potential PET-MAD chose each cell's endings and arrangement. Our DFT code then relaxed all but the semiconductor's middle in r²SCAN (PAW, 480 eV). A barrier joins r²SCAN's Fermi level to the bulk's HSE06 band edges through the electrostatic potential in that middle, with spin–orbit coupling in the valence edge. It is the named face's, and the interface energy is the mean of that face's and the opposite one's. The interface energy is against the bulk semiconductor and the strained contact, whose strain energy is r²SCAN's, at the chemical potentials given, which are in the middle of any range that is left free, and against the pure element for any added atoms. What any stress in that crystal adds to their difference is taken out. The comparison with measurements doesn't test that strain energy. The interface energy with no reservoir has each cell at the potentials that favour it least, of those that the two crystals allow. A relaxation has settled once its forces are under 0.12 eV/Å and the next step promises under 0.03 eV, or once they are under 0.35 eV/Å and two steps have gained under 0.03 eV.", "check_against_measurements": {"summary": "This method failed its comparison with measurements on such contacts. Against 8 published barriers of cleanly laid or reacted contacts on bare 6H-SiC, it was 0.39 eV off (root mean square), and 0.18 eV too high on average. Seven more, on oxygen-covered 3C-SiC, were 0.71 eV too low. Over all 15, the difference between two contacts was 0.51 eV off, which is worse than the 0.41 eV of predicting none, and had the right sign in only 12 of 23 pairs that differ by 0.2 eV or more. Most compounds, and interface energies, are unchecked. The calculated gaps are 0.11 to 0.14 eV under the measured ones in Hara's thesis (Kyoto University). So these values are this method's, and aren't known to be a real contact's.", "properties": {}}, "notes": ["on this polar face the barrier is rough, as the potential's slope in the semiconductor's middle is followed in a straight line to the face", "every interface is clean and at 0 K; the search lets the outer 3 to 4 Å of each crystal mix, which for a reactive metal can take up most or all of the contact, as that may be only 11 Å thick", "the search is short and can miss the lowest arrangement, and the barriers have no image lowering or band bending", "the k-mesh is shifted to leave out the zone's centre, so states at a band's very edge aren't sampled; a negative barrier means that the Fermi level lies in the band, and its size is rough", "VASP supplied the band edges' small steps from the k-mesh to the true extrema, and the spin–orbit shift", "the search could add or remove outer atoms, so the element that meets the contact needn't be the one that usually ends this face"], "electron_barrier_eV": 1.77, "hole_barrier_eV": 1.14, "hse06_band_gap_eV": 2.91, "interface_energy_J_per_m2": 1.77, "interface_energy_with_no_reservoir_J_per_m2": 1.82, "values_are": "means over the cells", "cells_without_a_result": 0, "barrier_standard_error_eV": 0.19, "barrier_standard_error_is": "from the 0.27 eV by which such a contact's cells usually scatter", "chemical_potentials_against_the_elements_eV": {"Si": -0.36, "C": -0.36, "Yb": -0.99}, "cells": [{"contact_face": "(10-10)", "contact_strains_percent": [5.9, -1.1], "area_angstrom2": 57.4, "formula": "C63Si92Yb16", "electron_barrier_eV": 1.65, "hole_barrier_eV": 1.26, "interface_energy_J_per_m2": 1.82, "rough_electron_barrier_at_the_opposite_face_eV": 0.9, "k_mesh": [4, 4, 1], "largest_force_eV_per_angstrom": 0.077, "relaxation_settled": true, "thickest_mixed_layer_angstrom": 0.0, "contact_atoms": 44, "contact_atoms_over_3.6_angstrom_from_the_semiconductors": 30, "structure_from_the_learned_potential": {"lattice_angstrom": [[6.153, 5.329, 0.0], [-7.692, 2.664, 0.0], [0.308, 0.217, 39.79]], "species": ["Si", "Si", "Si", "Yb", "Si", "Yb", "Yb", "Yb", "Si", "Si", "Si", "Si", "Si", "Si", "Si", "Si", "Si", "Si", "Si", "C", "C", "C", "C", "C", "C", "C", "Si", "Si", "Si", "Si", "Si", "Si", "Si", "C", "C", "C", "C", "C", "C", "C", "Si", "Si", "Si", "Si", "Si", "Si", "Si", "C", "C", "C", "C", "C", "C", "C", "Si", "Si", "Si", "Si", "Si", "Si", "Si", "C", "C", "C", "C", "C", "C", "C", "Si", "Si", "Si", "Si", "Si", "Si", "Si", "C", "C", "C", "C", "C", "C", "C", "Si", "Si", "Si", "Si", "Si", "Si", "Si", "C", "C", "C", "C", "C", "C", "C", "Si", "Si", "Si", "Si", "Si", "Si", "Si", "C", "C", "C", "C", "C", "C", "C", "Si", "Si", "Si", "Si", "Si", "Si", "Si", "C", "C", "C", "C", "C", "C", "C", "Si", "Si", "Si", "Si", "Si", "Si", "Si", "C", "C", "C", "C", "C", "C", "C", "Si", "Si", "Si", "Si", "Si", "Yb", "Yb", "Si", "Si", "Si", "Si", "Yb", "Yb", "Si", "Si", "Yb", "Yb", "Si", "Si", "Yb", "Yb", "Si", "Si", "Si", "Si", "Yb", "Yb", "Si", "Si", "Si", "Si", "Yb", "Yb"], "cartesian_positions_angstrom": [[-0.041, 3.968, -16.825], [-4.253, 4.285, -14.978], [-1.207, 0.592, -14.854], [-1.536, 5.723, -14.841], [-5.048, 2.073, -14.798], [2.21, 4.454, -14.783], [-2.424, 2.562, -13.073], [1.032, 1.238, -13.015], [-3.967, 5.168, -12.803], [4.578, 4.667, -12.784], [0.862, 6.528, -12.655], [0.185, 4.271, -12.413], [-4.55, 4.498, -10.495], [0.034, 7.102, -10.43], [-1.432, 4.435, -10.423], [4.618, 4.5, -10.408], [-0.084, 1.829, -10.366], [1.445, 4.406, -10.353], [-3.119, 1.717, -10.348], [-6.133, 3.586, -9.904], [-3.051, 3.557, -9.85], [-1.524, 6.234, -9.84], [3.07, 3.579, -9.824], [-1.56, 0.889, -9.703], [1.508, 6.188, -9.717], [-0.018, 3.525, -9.599], [-6.143, 3.567, -7.924], [-3.066, 3.557, -7.905], [-1.528, 6.222, -7.901], [3.074, 3.557, -7.892], [-1.547, 0.888, -7.836], [1.527, 6.209, -7.839], [-0.009, 3.546, -7.779], [-3.072, 5.336, -7.289], [-4.61, 2.676, -7.285], [-7.675, 2.67, -7.281], [1.553, 2.655, -7.249], [3.071, 5.319, -7.24], [-1.559, 2.66, -7.222], [-0.013, 5.337, -7.224], [-4.614, 2.672, -5.364], [-3.074, 5.332, -5.365], [-1.548, 2.664, -5.335], [-0.004, 5.336, -5.336], [0.008, 0.001, -5.362], [1.547, 2.657, -5.347], [3.076, 5.323, -5.343], [-6.151, 3.549, -4.725], [3.08, 3.548, -4.723], [-3.082, 3.559, -4.724], [-1.543, 6.221, -4.724], [-1.535, 0.883, -4.724], [0.002, 3.551, -4.724], [1.54, 6.223, -4.725], [-6.153, 3.553, -2.831], [3.077, 3.553, -2.831], [-3.077, 3.553, -2.831], [-1.538, 6.217, -2.831], [-1.538, 0.888, -2.831], [0.0, 3.553, -2.831], [1.538, 6.217, -2.831], [0.0, 1.776, -2.204], [1.538, 4.441, -2.204], [-4.615, 4.441, -2.204], [4.615, 4.441, -2.204], [-3.077, 1.776, -2.204], [-1.538, 4.441, -2.204], [0.0, 7.105, -2.204], [0.0, 1.776, -0.317], [1.538, 4.441, -0.317], [-4.615, 4.441, -0.317], [4.615, 4.441, -0.317], [-3.077, 1.776, -0.317], [-1.538, 4.441, -0.317], [0.0, 7.105, -0.317], [-4.615, 2.664, 0.307], [-3.077, 5.329, 0.307], [-1.538, 2.664, 0.307], [0.0, 5.329, 0.307], [0.0, 0.0, 0.307], [1.538, 2.664, 0.307], [3.077, 5.329, 0.307], [-4.615, 2.664, 2.2], [-3.077, 5.329, 2.2], [-1.538, 2.664, 2.2], [0.0, 5.329, 2.2], [0.0, 0.0, 2.2], [1.538, 2.664, 2.2], [3.077, 5.329, 2.2], [0.0, 1.776, 2.831], [1.538, 4.441, 2.831], [-4.615, 4.441, 2.831], [4.615, 4.441, 2.831], [-3.077, 1.776, 2.831], [-1.538, 4.441, 2.831], [0.0, 7.105, 2.831], [-0.002, 1.776, 4.721], [1.539, 4.437, 4.722], [-4.613, 4.443, 4.724], [4.618, 4.436, 4.727], [-3.079, 1.772, 4.72], [-1.538, 4.44, 4.72], [0.0, 7.103, 4.722], [-6.154, 3.553, 5.34], [3.076, 3.555, 5.355], [-3.074, 3.547, 5.342], [-1.531, 6.211, 5.353], [-1.541, 0.887, 5.346], [-0.004, 3.553, 5.35], [1.537, 6.21, 5.348], [-6.166, 3.554, 7.227], [-3.074, 3.553, 7.231], [-1.538, 0.885, 7.235], [1.54, 6.202, 7.239], [0.002, 3.554, 7.244], [-1.531, 6.202, 7.254], [3.076, 3.558, 7.258], [-4.618, 2.652, 7.826], [6.146, 5.323, 7.838], [-3.077, 5.32, 7.84], [1.523, 2.667, 7.854], [-1.533, 2.657, 7.876], [3.08, 5.349, 7.888], [0.021, 5.314, 7.91], [-4.62, 2.663, 9.691], [-1.535, 7.936, 9.733], [-3.079, 5.371, 9.758], [1.555, 2.686, 9.757], [-1.545, 2.639, 9.769], [3.09, 5.309, 9.813], [-0.025, 5.337, 9.852], [-6.154, 3.557, 10.264], [3.073, 3.55, 10.312], [-3.098, 3.554, 10.309], [-1.548, 6.207, 10.349], [-1.507, 0.858, 10.438], [1.552, 6.242, 10.492], [-0.02, 3.527, 10.502], [-6.169, 3.497, 12.114], [-3.193, 3.59, 12.169], [-4.632, 1.646, 12.316], [-0.966, 0.83, 12.32], [-0.55, 3.157, 12.385], [2.502, 3.974, 12.68], [-1.395, 6.006, 12.859], [1.124, 6.213, 14.537], [0.218, 4.037, 14.606], [4.768, 5.18, 14.628], [-3.577, 5.493, 14.825], [-2.51, 2.596, 14.884], [-6.259, 3.839, 14.996], [-0.152, 3.035, 16.802], [-3.945, 4.439, 16.867], [-1.24, 6.01, 16.724], [2.567, 4.668, 16.763], [1.034, 6.445, 18.766], [4.894, 5.114, 18.793], [1.409, 1.298, 18.813], [-2.442, 2.618, 18.804], [0.258, 4.228, 18.822], [-3.578, 5.533, 18.894], [-4.75, 2.187, 20.839], [-0.899, 0.856, 20.903], [-1.3, 5.968, 20.909], [2.578, 4.626, 20.904], [-3.97, 4.414, 20.946], [-0.124, 3.109, 20.856], [1.037, 6.452, 22.914], [4.828, 4.96, 22.925], [1.389, 1.346, 22.922], [-2.404, 2.65, 22.922]]}, "structure_relaxed_in_r2scan": {"lattice_angstrom": [[6.153, 5.329, 0.0], [-7.692, 2.664, 0.0], [0.26, 0.194, 39.016]], "species": ["Si", "Si", "Si", "Yb", "Si", "Yb", "Yb", "Yb", "Si", "Si", "Si", "Si", "Si", "Si", "Si", "Si", "Si", "Si", "Si", "C", "C", "C", "C", "C", "C", "C", "Si", "Si", "Si", "Si", "Si", "Si", "Si", "C", "C", "C", "C", "C", "C", "C", "Si", "Si", "Si", "Si", "Si", "Si", "Si", "C", "C", "C", "C", "C", "C", "C", "Si", "Si", "Si", "Si", "Si", "Si", "Si", "C", "C", "C", "C", "C", "C", "C", "Si", "Si", "Si", "Si", "Si", "Si", "Si", "C", "C", "C", "C", "C", "C", "C", "Si", "Si", "Si", "Si", "Si", "Si", "Si", "C", "C", "C", "C", "C", "C", "C", "Si", "Si", "Si", "Si", "Si", "Si", "Si", "C", "C", "C", "C", "C", "C", "C", "Si", "Si", "Si", "Si", "Si", "Si", "Si", "C", "C", "C", "C", "C", "C", "C", "Si", "Si", "Si", "Si", "Si", "Si", "Si", "C", "C", "C", "C", "C", "C", "C", "Si", "Si", "Si", "Si", "Si", "Yb", "Yb", "Si", "Si", "Si", "Si", "Yb", "Yb", "Si", "Si", "Yb", "Yb", "Si", "Si", "Yb", "Yb", "Si", "Si", "Si", "Si", "Yb", "Yb", "Si", "Si", "Si", "Si", "Yb", "Yb"], "cartesian_positions_angstrom": [[-0.063, 3.889, -16.441], [-4.21, 4.353, -15.023], [-1.154, 0.617, -14.7], [-1.483, 5.768, -14.653], [-5.0, 2.113, -14.727], [2.284, 4.501, -14.647], [-2.404, 2.619, -13.044], [1.127, 1.199, -12.943], [-3.965, 5.175, -12.822], [4.615, 4.678, -12.73], [0.94, 6.534, -12.628], [0.256, 4.224, -12.422], [-4.559, 4.502, -10.472], [0.036, 7.1, -10.42], [-1.435, 4.429, -10.425], [4.613, 4.5, -10.381], [-0.117, 1.836, -10.43], [1.44, 4.403, -10.333], [-3.113, 1.716, -10.414], [-6.148, 3.59, -9.915], [-3.053, 3.556, -9.852], [-1.526, 6.226, -9.833], [3.064, 3.583, -9.797], [-1.568, 0.889, -9.698], [1.516, 6.19, -9.717], [-0.026, 3.522, -9.598], [-6.153, 3.567, -7.935], [-3.066, 3.551, -7.911], [-1.528, 6.215, -7.9], [3.07, 3.559, -7.883], [-1.552, 0.889, -7.843], [1.531, 6.207, -7.847], [-0.015, 3.538, -7.784], [-3.074, 5.332, -7.283], [-4.617, 2.675, -7.286], [-7.68, 2.666, -7.278], [1.548, 2.653, -7.244], [3.069, 5.321, -7.229], [-1.563, 2.658, -7.214], [-0.01, 5.332, -7.222], [-4.617, 2.671, -5.367], [-3.076, 5.33, -5.366], [-1.552, 2.662, -5.336], [-0.006, 5.334, -5.34], [0.007, -0.0, -5.364], [1.544, 2.655, -5.349], [3.073, 5.323, -5.343], [-6.152, 3.548, -4.724], [3.078, 3.548, -4.722], [-3.084, 3.558, -4.723], [-1.544, 6.22, -4.724], [-1.536, 0.882, -4.722], [-0.0, 3.55, -4.722], [1.538, 6.222, -4.723], [-6.153, 3.553, -2.831], [3.077, 3.553, -2.831], [-3.077, 3.553, -2.831], [-1.538, 6.217, -2.831], [-1.538, 0.888, -2.831], [0.0, 3.553, -2.831], [1.538, 6.217, -2.831], [0.0, 1.776, -2.204], [1.538, 4.441, -2.204], [-4.615, 4.441, -2.204], [4.615, 4.441, -2.204], [-3.077, 1.776, -2.204], [-1.538, 4.441, -2.204], [0.0, 7.105, -2.204], [0.0, 1.776, -0.317], [1.538, 4.441, -0.317], [-4.615, 4.441, -0.317], [4.615, 4.441, -0.317], [-3.077, 1.776, -0.317], [-1.538, 4.441, -0.317], [0.0, 7.105, -0.317], [-4.615, 2.664, 0.307], [-3.077, 5.329, 0.307], [-1.538, 2.664, 0.307], [0.0, 5.329, 0.307], [0.0, 0.0, 0.307], [1.538, 2.664, 0.307], [3.077, 5.329, 0.307], [-4.615, 2.664, 2.2], [-3.077, 5.329, 2.2], [-1.538, 2.664, 2.2], [0.0, 5.329, 2.2], [0.0, 0.0, 2.2], [1.538, 2.664, 2.2], [3.077, 5.329, 2.2], [0.0, 1.776, 2.831], [1.538, 4.441, 2.831], [-4.615, 4.441, 2.831], [4.615, 4.441, 2.831], [-3.077, 1.776, 2.831], [-1.538, 4.441, 2.831], [0.0, 7.105, 2.831], [0.0, 1.784, 4.728], [1.54, 4.445, 4.728], [-4.611, 4.449, 4.729], [4.62, 4.444, 4.732], [-3.078, 1.78, 4.727], [-1.535, 4.446, 4.725], [0.002, 7.108, 4.728], [-6.15, 3.561, 5.349], [3.079, 3.564, 5.361], [-3.071, 3.556, 5.353], [-1.529, 6.217, 5.359], [-1.539, 0.896, 5.354], [-0.001, 3.562, 5.359], [1.538, 6.218, 5.358], [-6.16, 3.566, 7.24], [-3.069, 3.571, 7.246], [-1.536, 0.897, 7.248], [1.544, 6.216, 7.256], [0.009, 3.571, 7.257], [-1.53, 6.213, 7.263], [3.082, 3.57, 7.265], [-4.61, 2.667, 7.845], [6.15, 5.334, 7.846], [-3.074, 5.337, 7.867], [1.53, 2.683, 7.867], [-1.526, 2.675, 7.888], [3.082, 5.36, 7.902], [0.023, 5.329, 7.931], [-4.61, 2.686, 9.715], [-1.529, 7.952, 9.735], [-3.073, 5.397, 9.788], [1.568, 2.699, 9.769], [-1.534, 2.662, 9.782], [3.099, 5.325, 9.827], [-0.024, 5.364, 9.88], [-6.153, 3.572, 10.265], [3.075, 3.568, 10.37], [-3.088, 3.584, 10.344], [-1.545, 6.236, 10.4], [-1.497, 0.879, 10.433], [1.565, 6.271, 10.526], [-0.007, 3.543, 10.532], [-6.202, 3.546, 12.11], [-3.083, 3.633, 12.208], [-4.636, 1.694, 12.373], [-1.004, 0.78, 12.311], [-0.504, 3.146, 12.417], [2.383, 4.062, 12.612], [-1.308, 6.044, 12.839], [1.108, 6.282, 14.625], [0.186, 4.083, 14.557], [4.721, 5.048, 14.527], [-3.637, 5.37, 14.517], [-2.465, 2.462, 14.685], [-6.352, 3.846, 14.858], [-0.217, 2.895, 16.593], [-3.983, 4.265, 16.583], [-1.366, 5.82, 16.492], [2.516, 4.424, 16.517], [1.042, 6.476, 18.246], [4.898, 5.115, 18.306], [1.438, 1.334, 18.56], [-2.447, 2.646, 18.558], [0.255, 4.237, 18.474], [-3.578, 5.512, 18.566], [-4.757, 2.186, 20.362], [-0.912, 0.79, 20.44], [-1.257, 5.948, 20.406], [2.534, 4.628, 20.412], [-3.955, 4.455, 20.674], [-0.138, 3.072, 20.474], [0.992, 6.338, 22.357], [4.796, 4.823, 22.385], [1.329, 1.222, 22.326], [-2.441, 2.51, 22.339]]}}, {"contact_face": "(11-21)", "contact_strains_percent": [6.7, 0.6], "area_angstrom2": 65.6, "formula": "C72Si97Yb15", "electron_barrier_eV": 1.9, "hole_barrier_eV": 1.01, "interface_energy_J_per_m2": 1.71, "rough_electron_barrier_at_the_opposite_face_eV": 0.43, "k_mesh": [4, 4, 1], "largest_force_eV_per_angstrom": 0.095, "relaxation_settled": true, "thickest_mixed_layer_angstrom": 0.0, "contact_atoms": 39, "contact_atoms_over_3.6_angstrom_from_the_semiconductors": 25, "structure_from_the_learned_potential": {"lattice_angstrom": [[6.153, 5.329, 0.0], [-6.153, 5.329, 0.0], [5.866, 0.156, 36.263]], "species": ["Yb", "Yb", "Yb", "Si", "Si", "Si", "Yb", "Yb", "Yb", "Si", "Si", "Si", "Si", "Si", "Si", "Si", "Si", "Si", "Si", "Si", "Si", "Si", "C", "C", "C", "C", "C", "C", "C", "C", "Si", "Si", "Si", "Si", "Si", "Si", "Si", "Si", "C", "C", "C", "C", "C", "C", "C", "C", "Si", "Si", "Si", "Si", "Si", "Si", "Si", "Si", "C", "C", "C", "C", "C", "C", "C", "C", "Si", "Si", "Si", "Si", "Si", "Si", "Si", "Si", "C", "C", "C", "C", "C", "C", "C", "C", "Si", "Si", "Si", "Si", "Si", "Si", "Si", "Si", "C", "C", "C", "C", "C", "C", "C", "C", "Si", "Si", "Si", "Si", "Si", "Si", "Si", "Si", "C", "C", "C", "C", "C", "C", "C", "C", "Si", "Si", "Si", "Si", "Si", "Si", "Si", "Si", "C", "C", "C", "C", "C", "C", "C", "C", "Si", "Si", "Si", "Si", "Si", "Si", "Si", "Si", "C", "C", "C", "C", "C", "C", "C", "C", "Si", "Si", "Si", "Si", "Si", "Si", "Si", "Si", "C", "C", "C", "C", "C", "C", "C", "C", "Si", "Si", "Yb", "Yb", "Si", "Yb", "Si", "Si", "Si", "Yb", "Yb", "Yb", "Si", "Si", "Si", "Si", "Si", "Si", "Yb", "Yb", "Yb", "Si", "Si", "Si", "Si", "Si"], "cartesian_positions_angstrom": [[1.527, 8.95, -15.824], [-0.564, 3.583, -15.772], [3.63, 3.581, -15.815], [3.473, 6.708, -15.167], [-0.404, 6.702, -15.166], [1.529, 1.437, -15.341], [1.542, 5.203, -13.232], [-2.526, 5.687, -13.213], [5.59, 5.68, -13.216], [-2.82, 2.328, -12.875], [-0.254, 7.648, -12.869], [1.536, 9.113, -12.748], [-0.696, 3.305, -12.439], [3.772, 3.3, -12.44], [0.004, 7.102, -10.443], [3.071, 7.103, -10.444], [-4.616, 4.415, -10.43], [-0.038, 1.883, -10.402], [-3.04, 7.211, -10.401], [-1.487, 4.371, -10.36], [4.562, 4.369, -10.36], [1.538, 4.406, -10.352], [-4.616, 6.249, -9.913], [4.613, 6.204, -9.852], [-1.538, 6.205, -9.85], [1.538, 6.229, -9.816], [-0.005, 8.871, -9.776], [-3.073, 3.542, -9.776], [0.023, 3.567, -9.621], [3.052, 3.567, -9.621], [-4.615, 6.231, -7.92], [4.611, 6.218, -7.898], [-1.534, 6.218, -7.898], [1.539, 6.225, -7.888], [0.001, 8.874, -7.875], [-3.077, 3.545, -7.876], [0.006, 3.553, -7.788], [3.071, 3.553, -7.788], [-3.081, 5.335, -7.291], [-6.149, 5.335, -7.291], [1.539, 7.996, -7.261], [0.001, 5.346, -7.247], [3.076, 5.346, -7.247], [-1.547, 2.655, -7.247], [-1.529, 7.984, -7.247], [1.539, 2.646, -7.217], [-3.077, 5.331, -5.364], [-1.532, 7.989, -5.346], [-1.542, 2.66, -5.346], [0.001, 5.339, -5.345], [1.54, 7.994, -5.355], [0.003, 0.002, -5.364], [1.54, 2.653, -5.33], [3.079, 5.339, -5.345], [-4.614, 6.208, -4.723], [3.08, 3.554, -4.725], [-3.078, 3.555, -4.73], [-1.542, 6.216, -4.724], [0.002, 8.884, -4.73], [4.62, 6.216, -4.724], [-0.001, 3.554, -4.725], [1.539, 6.221, -4.721], [-4.615, 6.217, -2.831], [3.077, 3.553, -2.831], [-3.077, 3.553, -2.831], [-1.538, 6.217, -2.831], [0.0, 8.882, -2.831], [4.615, 6.217, -2.831], [0.0, 3.553, -2.831], [1.538, 6.217, -2.831], [0.0, 1.776, -2.204], [1.538, 4.441, -2.204], [-4.615, 4.441, -2.204], [-3.077, 7.105, -2.204], [4.615, 4.441, -2.204], [3.077, 7.105, -2.204], [-1.538, 4.441, -2.204], [0.0, 7.105, -2.204], [0.0, 1.776, -0.317], [1.538, 4.441, -0.317], [-4.615, 4.441, -0.317], [-3.077, 7.105, -0.317], [4.615, 4.441, -0.317], [3.077, 7.105, -0.317], [-1.538, 4.441, -0.317], [0.0, 7.105, -0.317], [-3.077, 5.329, 0.307], [-1.538, 7.993, 0.307], [-1.538, 2.664, 0.307], [0.0, 5.329, 0.307], [1.538, 7.993, 0.307], [0.0, 0.0, 0.307], [1.538, 2.664, 0.307], [3.077, 5.329, 0.307], [-3.077, 5.329, 2.2], [-1.538, 7.993, 2.2], [-1.538, 2.664, 2.2], [0.0, 5.329, 2.2], [1.538, 7.993, 2.2], [0.0, 0.0, 2.2], [1.538, 2.664, 2.2], [3.077, 5.329, 2.2], [0.0, 1.776, 2.831], [1.538, 4.441, 2.831], [-4.615, 4.441, 2.831], [-3.077, 7.105, 2.831], [4.615, 4.441, 2.831], [3.077, 7.105, 2.831], [-1.538, 4.441, 2.831], [0.0, 7.105, 2.831], [-0.005, 1.779, 4.724], [1.537, 4.438, 4.73], [-4.615, 4.436, 4.724], [-3.076, 7.108, 4.724], [4.615, 4.438, 4.726], [3.075, 7.1, 4.725], [-1.537, 4.437, 4.723], [0.006, 7.103, 4.725], [-4.619, 6.216, 5.331], [3.077, 3.556, 5.355], [-3.074, 3.546, 5.345], [-1.534, 6.215, 5.334], [-0.001, 8.878, 5.352], [4.611, 6.214, 5.347], [-0.002, 3.554, 5.357], [1.541, 6.21, 5.358], [-1.532, 6.214, 7.221], [-4.625, 6.223, 7.217], [4.607, 6.213, 7.245], [-0.004, 8.871, 7.254], [-3.07, 3.535, 7.243], [1.545, 6.21, 7.266], [3.074, 3.559, 7.261], [0.001, 3.555, 7.266], [-3.077, 5.334, 7.799], [1.542, 7.985, 7.848], [1.542, 2.657, 7.844], [-0.01, 0.003, 7.846], [-1.552, 7.971, 7.854], [-1.53, 2.644, 7.871], [-0.006, 5.345, 7.884], [3.087, 5.337, 7.914], [-3.096, 5.307, 9.669], [1.511, 7.985, 9.768], [-0.012, 10.614, 9.744], [-1.596, 8.006, 9.76], [1.545, 2.674, 9.756], [-1.473, 2.695, 9.8], [0.014, 5.336, 9.821], [3.072, 5.32, 9.875], [-3.048, 3.576, 10.251], [-0.024, 8.862, 10.289], [-4.623, 6.19, 10.307], [0.031, 3.565, 10.348], [3.066, 3.542, 10.41], [1.54, 6.24, 10.494], [-1.598, 6.177, 10.464], [4.657, 6.225, 10.538], [-4.622, 5.937, 12.169], [-2.165, 5.296, 12.164], [1.39, 4.196, 12.336], [2.958, 7.712, 12.368], [5.223, 5.71, 12.422], [-0.77, 7.992, 12.502], [-3.292, 7.078, 13.818], [-0.894, 1.895, 14.329], [1.22, 6.919, 14.652], [-4.993, 4.781, 15.053], [-1.078, 4.914, 15.02], [3.479, 4.752, 15.092], [1.155, 2.556, 15.274], [-2.86, 2.452, 15.511], [-0.809, 7.802, 15.61], [1.226, 3.939, 17.164], [-2.95, 3.96, 17.329], [-0.687, 9.308, 17.444], [-2.916, 6.939, 17.744], [-0.774, 1.615, 17.763], [1.253, 6.984, 17.8], [3.278, 4.622, 18.15], [-0.805, 4.636, 18.133], [-4.902, 5.966, 20.013], [3.319, 6.047, 20.037], [-0.842, 6.053, 20.029]]}, "structure_relaxed_in_r2scan": {"lattice_angstrom": [[6.153, 5.329, 0.0], [-6.153, 5.329, 0.0], [5.458, 0.344, 35.412]], "species": ["Yb", "Yb", "Yb", "Si", "Si", "Si", "Yb", "Yb", "Yb", "Si", "Si", "Si", "Si", "Si", "Si", "Si", "Si", "Si", "Si", "Si", "Si", "Si", "C", "C", "C", "C", "C", "C", "C", "C", "Si", "Si", "Si", "Si", "Si", "Si", "Si", "Si", "C", "C", "C", "C", "C", "C", "C", "C", "Si", "Si", "Si", "Si", "Si", "Si", "Si", "Si", "C", "C", "C", "C", "C", "C", "C", "C", "Si", "Si", "Si", "Si", "Si", "Si", "Si", "Si", "C", "C", "C", "C", "C", "C", "C", "C", "Si", "Si", "Si", "Si", "Si", "Si", "Si", "Si", "C", "C", "C", "C", "C", "C", "C", "C", "Si", "Si", "Si", "Si", "Si", "Si", "Si", "Si", "C", "C", "C", "C", "C", "C", "C", "C", "Si", "Si", "Si", "Si", "Si", "Si", "Si", "Si", "C", "C", "C", "C", "C", "C", "C", "C", "Si", "Si", "Si", "Si", "Si", "Si", "Si", "Si", "C", "C", "C", "C", "C", "C", "C", "C", "Si", "Si", "Si", "Si", "Si", "Si", "Si", "Si", "C", "C", "C", "C", "C", "C", "C", "C", "Si", "Si", "Yb", "Yb", "Si", "Yb", "Si", "Si", "Si", "Yb", "Yb", "Yb", "Si", "Si", "Si", "Si", "Si", "Si", "Yb", "Yb", "Yb", "Si", "Si", "Si", "Si", "Si"], "cartesian_positions_angstrom": [[1.52, 8.847, -15.524], [-0.639, 3.527, -15.432], [3.67, 3.532, -15.44], [3.465, 6.604, -15.047], [-0.425, 6.606, -15.04], [1.524, 1.496, -14.935], [1.528, 5.483, -13.07], [-2.446, 5.716, -12.976], [5.495, 5.713, -12.986], [-2.734, 2.515, -12.995], [-0.353, 7.838, -12.986], [1.53, 9.233, -12.699], [-0.562, 3.411, -12.452], [3.626, 3.412, -12.453], [-0.011, 7.113, -10.479], [3.084, 7.112, -10.479], [-4.617, 4.404, -10.398], [-0.022, 1.877, -10.406], [-3.06, 7.206, -10.404], [-1.477, 4.372, -10.358], [4.55, 4.373, -10.358], [1.537, 4.386, -10.408], [-4.618, 6.238, -9.879], [4.613, 6.208, -9.85], [-1.54, 6.208, -9.85], [1.536, 6.227, -9.852], [-0.017, 8.864, -9.769], [-3.063, 3.534, -9.77], [0.028, 3.56, -9.617], [3.046, 3.559, -9.616], [-4.616, 6.225, -7.907], [4.613, 6.214, -7.9], [-1.539, 6.213, -7.9], [1.537, 6.224, -7.911], [-0.007, 8.865, -7.877], [-3.072, 3.536, -7.877], [0.012, 3.55, -7.794], [3.062, 3.55, -7.793], [-3.079, 5.325, -7.285], [-6.153, 5.326, -7.285], [1.537, 7.99, -7.263], [0.002, 5.345, -7.252], [3.072, 5.344, -7.252], [-1.542, 2.651, -7.242], [-1.537, 7.98, -7.242], [1.537, 2.642, -7.206], [-3.078, 5.328, -5.364], [-1.534, 7.985, -5.348], [-1.544, 2.656, -5.348], [0.001, 5.338, -5.35], [1.538, 7.991, -5.359], [0.0, -0.001, -5.364], [1.538, 2.651, -5.329], [3.074, 5.338, -5.35], [-4.616, 6.206, -4.723], [3.079, 3.554, -4.727], [-3.078, 3.553, -4.732], [-1.542, 6.213, -4.725], [0.001, 8.882, -4.732], [4.618, 6.212, -4.725], [-0.003, 3.554, -4.727], [1.538, 6.22, -4.722], [-4.615, 6.217, -2.831], [3.077, 3.553, -2.831], [-3.077, 3.553, -2.831], [-1.538, 6.217, -2.831], [0.0, 8.882, -2.831], [4.615, 6.217, -2.831], [0.0, 3.553, -2.831], [1.538, 6.217, -2.831], [0.0, 1.776, -2.204], [1.538, 4.441, -2.204], [-4.615, 4.441, -2.204], [-3.077, 7.105, -2.204], [4.615, 4.441, -2.204], [3.077, 7.105, -2.204], [-1.538, 4.441, -2.204], [0.0, 7.105, -2.204], [0.0, 1.776, -0.317], [1.538, 4.441, -0.317], [-4.615, 4.441, -0.317], [-3.077, 7.105, -0.317], [4.615, 4.441, -0.317], [3.077, 7.105, -0.317], [-1.538, 4.441, -0.317], [0.0, 7.105, -0.317], [-3.077, 5.329, 0.307], [-1.538, 7.993, 0.307], [-1.538, 2.664, 0.307], [0.0, 5.329, 0.307], [1.538, 7.993, 0.307], [0.0, 0.0, 0.307], [1.538, 2.664, 0.307], [3.077, 5.329, 0.307], [-3.077, 5.329, 2.2], [-1.538, 7.993, 2.2], [-1.538, 2.664, 2.2], [0.0, 5.329, 2.2], [1.538, 7.993, 2.2], [0.0, 0.0, 2.2], [1.538, 2.664, 2.2], [3.077, 5.329, 2.2], [0.0, 1.776, 2.831], [1.538, 4.441, 2.831], [-4.615, 4.441, 2.831], [-3.077, 7.105, 2.831], [4.615, 4.441, 2.831], [3.077, 7.105, 2.831], [-1.538, 4.441, 2.831], [0.0, 7.105, 2.831], [0.01, 1.772, 4.725], [1.552, 4.437, 4.729], [-4.597, 4.434, 4.726], [-3.065, 7.104, 4.723], [4.631, 4.437, 4.73], [3.096, 7.096, 4.725], [-1.52, 4.432, 4.722], [0.021, 7.103, 4.725], [-4.606, 6.212, 5.336], [3.092, 3.551, 5.348], [-3.052, 3.54, 5.343], [-1.519, 6.212, 5.324], [0.021, 8.879, 5.355], [4.634, 6.209, 5.355], [0.017, 3.545, 5.355], [1.562, 6.213, 5.349], [-1.498, 6.205, 7.204], [-4.602, 6.212, 7.225], [4.65, 6.204, 7.26], [0.037, 8.881, 7.257], [-3.028, 3.528, 7.237], [1.586, 6.208, 7.248], [3.103, 3.546, 7.246], [0.036, 3.538, 7.262], [-3.05, 5.324, 7.786], [1.591, 7.989, 7.861], [1.58, 2.643, 7.86], [0.03, -0.004, 7.899], [-1.509, 7.968, 7.829], [-1.496, 2.638, 7.891], [0.04, 5.333, 7.84], [3.121, 5.318, 7.889], [-3.059, 5.34, 9.631], [1.532, 7.982, 9.756], [0.029, 10.6, 9.841], [-1.532, 7.987, 9.701], [1.601, 2.642, 9.778], [-1.419, 2.671, 9.822], [0.069, 5.338, 9.742], [3.121, 5.304, 9.824], [-2.936, 3.633, 10.362], [0.017, 8.824, 10.374], [-4.564, 6.186, 10.403], [0.093, 3.57, 10.347], [3.128, 3.519, 10.425], [1.596, 6.222, 10.444], [-1.526, 6.158, 10.364], [4.663, 6.209, 10.531], [-4.241, 5.813, 12.264], [-1.982, 4.963, 11.867], [1.403, 4.301, 12.166], [2.599, 7.744, 12.287], [4.684, 5.665, 12.447], [-1.232, 8.018, 12.343], [-3.401, 7.21, 14.108], [-1.287, 1.914, 14.198], [0.772, 7.031, 14.353], [-5.441, 4.924, 14.731], [-1.363, 4.906, 14.795], [3.055, 4.927, 14.916], [0.773, 2.809, 14.974], [-3.316, 2.591, 15.258], [-1.268, 7.881, 15.28], [0.814, 4.019, 16.959], [-3.47, 4.121, 17.023], [-1.035, 9.44, 17.057], [-3.283, 7.109, 17.335], [-1.274, 1.784, 17.346], [0.818, 7.044, 17.418], [2.922, 4.758, 17.753], [-1.282, 4.774, 17.712], [-5.334, 5.942, 19.313], [2.853, 6.207, 19.589], [-1.194, 6.204, 19.575]]}}], "notes_on_the_results": {"notes": ["in cell 2 part of the thin contact has sheared or left its crystal's sites, and the interface energy includes what that gained", "the search could add or remove atoms at the chemical potentials given, as if from a reservoir, and the interface energy includes what that gained; had the two crystals been their only source, with pure elements left over, the same cells would give 1.82 J/m², or less if those elements reacted in turn", "the learned potential has this contact's own cell up to 6% from r²SCAN's, so its choice of cells is less sure"]}, "run_times": ["structure search with the learned potential PET-MAD, 2 runs (171 to 184 atoms): 1,151 to 1,196 s each on 16 vCPUs (AMD EPYC).", "r²SCAN relaxation in our DFT code, 2 runs (171 to 184 atoms): 937 to 2,720 s each on 16 vCPUs (AMD EPYC).", "r²SCAN single point in our DFT code, 2 runs (171 to 184 atoms): 1,099 to 2,584 s each on 16 vCPUs (AMD EPYC).", "r²SCAN relaxation of the bulk contact, strained and unstrained, in our DFT code, 2 runs (8 atoms): 227 to 429 s each on 4 vCPUs (Intel Xeon)."]}